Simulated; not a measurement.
{"formula": "CaPt4Si12", "space_group": "Im-3", "property": "electric field gradients and quadrupole couplings", "method": {"name": "r²SCAN", "program": "dft", "known_error": "These runs use's own PAW data, which differ from the ground state's."}, "notes": ["The gradients are for atoms at rest. Vzz is the tensor's principal value of largest size.", "Spin–orbit coupling is left out, which can move the gradients at and beside Pt. In our tests it moved some heavy elements' by next to nothing, and Bi's in Bi₂Se₃ by over half.", "We haven't compared a gradient at Pt with measurement, so the known error doesn't cover it."], "caution": "Some of these results are doubtful; see the notes after them.", "values": {"sites": {"Ca": {"Vzz_1e21_V_per_m2": 0.0}, "Pt": {"Vzz_1e21_V_per_m2": 9.12, "asymmetry": 0.0, "Vzz_axis": "along ⟨111⟩"}, "Si": {"Vzz_1e21_V_per_m2": 1.5, "asymmetry": 0.65}}}, "structure": {"cell": {"a": 8.366}, "sites": [["Ca", "2a", 0, 0, 0], ["Pt", "8c", 0.25, 0.25, 0.25], ["Si", "24g", 0, 0.1474, 0.3571]], "relaxed_in": "r²SCAN", "starting_structure": "a calculated one from the Alexandria database"}, "ground_state": {"method": "r²SCAN", "program": "dft", "energy_above_hull_meV_per_atom": 95, "magnetic_order": "none"}, "notes_on_the_results": {"notes": ["At Pt, a coarser mesh of k-points changes the gradient by 5%.", "Among the atoms of Pt, Vzz lies along 4 different directions.", "By Löwdin's projections in the DFT code, Pt's d orbitals hold 8.92 electrons, and dxy + dx²−y² − (dxz + dyz)/2 − dz² is −0.07, with z along the axis of Vzz. These counts move charge from anions to cations, so they compare only between sites with like neighbours, and to about 0.03 electron. A positive imbalance makes Vzz more positive, but uneven p orbitals, which aren't counted, often outweigh it.", "The gradient at Pt is what is left of large parts that cancel.", "At Si, a coarser mesh of k-points may change the gradient by up to a quarter, or by 0.04 × 10²¹ V/m² where it is small."]}, "run_times": {"this_property": ["r²SCAN single point with electric field gradients (17 atoms, 9×9×9 k-mesh): 26 s on 4 vCPUs (Intel Xeon).", "r²SCAN single point with electric field gradients on a coarser k-mesh as a check (17 atoms, 7×7×7 k-mesh): 10 s on 4 vCPUs (Intel Xeon).", "r²SCAN single point (17 atoms, 7×7×7 k-mesh): 14 s on 4 vCPUs (AMD EPYC).", "Together these used 3.3 vCPU-minutes."]}}